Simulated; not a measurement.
{"formula": "Ba4Hf3O10", "space_group": "I4/mmm", "property": "surface energy and band edges", "of": {"face": "(0 0 1)", "termination": "O, with Ba at 0.14 Å beneath it as cut"}, "method": {"name": "r²SCAN on a slab, with HSE06 for the band edges that are marked so", "program": "dft", "known_error": "In our tests on ten faces, ionisation energies were on average 0.4 eV off in HSE06 and 0.8 in r²SCAN, and up to 1.1 and 1.7 too low (MgO), and seven faces' affinities 0.3 and 0.4 eV off on average, and up to 0.9 and 1.2; the surface energy is untested."}, "notes": ["The cut breaks 11.5 Ba–O (2.66 Å) bonds per nm², for the two new faces together.", "The slab is bare and stoichiometric. A learned potential (PET-OMat) chose its cut and starting positions, from which r²SCAN relaxed it, with its middle held. A reconstruction may have been missed.", "The values leave out spin–orbit coupling.", "The remaining notes are on the crystal's structure and ground state.", "The gap in r²SCAN is typically 20 to 30% too narrow, by our tests."], "values": {"surface_energy_J_per_m2": 0.57, "ionisation_energy_eV": 4.02, "electron_affinity_eV": -0.18, "ionisation_energy_hse06_eV": 4.68, "electron_affinity_hse06_eV": -0.51, "tensile_surface_stress_averaged_over_directions_N_per_m": 1.4, "outer_atoms_move_out_from_slab_middle_A": {"O": -0.02}}, "structure": {"cell": {"a": 4.175, "c": 30.163}, "sites": [["Ba", "4e", 0, 0, 0.2963], ["Ba", "4e", 0, 0, 0.4312], ["Hf", "2a", 0, 0, 0], ["Hf", "4e", 0, 0, 0.1394], ["O", "4c", 0, 0.5, 0], ["O", "4e", 0, 0, 0.0693], ["O", "4e", 0, 0, 0.2082], ["O", "8g", 0, 0.5, 0.1386]], "relaxed_in": "r²SCAN", "starting_structure": "a calculated one from the Alexandria database", "slab": {"atoms": 34, "thickness_A": 30.2, "surface_cell": {"a": 4.18, "b": 4.18, "gamma": 90.0}}}, "ground_state": {"method": "r²SCAN", "program": "dft", "energy_above_hull_meV_per_atom": 0, "magnetic_order": "none"}, "notes_on_the_results": {"notes": ["The slab's lowest empty level lies 0.6 eV below the crystal's conduction band. It isn't counted as a state of the face, since it is bound by under 0.7 eV, if at all, and so probably spreads into the vacuum."]}, "run_times": {"this_property": ["The learned potential PET-OMat, first guess at the structure, which DFT may not use (17 atoms): 12 s on 4 vCPUs (Intel Xeon).", "The learned potential PET-OMat, screening and relaxations of candidate slabs, 4 runs: from 66 s (at most 128 atoms, 1 face) to 5.5 min (at most 128 atoms, 12 faces) on 16 vCPUs (AMD EPYC), summing to 14 min.", "r²SCAN relaxation in a fixed cell (17 atoms, 16 k-points, cell with vacuum, 6 steps): 16 s on 4 vCPUs (Intel Xeon Platinum 8488C).", "r²SCAN relaxation in a fixed cell, 5 runs (cell with vacuum): from 18 s (34 atoms, 16 k-points, 2 steps) to 3.4 min (170 atoms, 2 k-points, 7 steps) on 16 vCPUs (AMD EPYC), summing to 8.5 min.", "r²SCAN single point, 5 runs: from 8 s (17 atoms, 50 k-points) to 44 s (34 atoms, 25 k-points, cell with vacuum) on 4 vCPUs, summing to 1.8 min.", "r²SCAN single point, 7 runs: from 17 s (34 atoms, 42 k-points) to 3.8 min (170 atoms, 6 k-points, cell with vacuum) on 16 vCPUs (AMD EPYC), summing to 9.1 min.", "r²SCAN single point with band energies, 3 runs (cell with vacuum): from 24 s (34 atoms, 25 k-points, bands at 23 k-points) to 4.1 min (170 atoms, 6 k-points, bands at 11 k-points) on 16 vCPUs (AMD EPYC), summing to 7.7 min.", "r²SCAN single point with band energies (17 atoms, 25 k-points, bands at 1 k-point): 10 s on 4 vCPUs (AMD EPYC).", "HSE06 single point with band energies (17 atoms, 25 k-points, bands at 3 k-points): 32 s on 16 vCPUs (AMD EPYC).", "HSE06 single point (17 atoms, 9 k-points, cell with vacuum): 35 s on 16 vCPUs (AMD EPYC).", "HSE06 single point, 2 runs (cell with vacuum): 23 min (85 atoms, 3 k-points) and 31 min (102 atoms, 2 k-points) on 32 vCPUs (AMD EPYC).", "Together these used 40 vCPU-hours.", "These runs were for 3 cuts of its faces together."]}}